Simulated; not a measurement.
{"what": "The passage of one Pd atom through monolayer h-BN with a six-atom hole (one ring) whose 6 rim atoms each carry one H.", "series": ["Metals through monolayer h-BN with a six-atom hole (one ring) whose 6 rim atoms each carry one H (the metal changes)", "Pd through openings in monolayer h-BN (the opening changes)", "Pd through sheets with a six-atom hole (one ring) whose 6 rim atoms each carry one H (the sheet changes)"], "method": "Plane-wave PAW DFT in our DFT code, with a smooth cutoff about 510 eV, Gaussian smearing of 0.01 eV, a dipole correction and a search for lower electronic states at each minimum and top. Structures, and every value that names no other method, are from r²SCAN+rVV10 on Γ alone, at its own lattice constant. The values of HSE06+rVV10, rev-vdW-DF2, RPBE are single points at those structures, and not their own minima or saddles. HSE06's rVV10 has our DFT code's own fitted damping. RPBE has no dispersion. The periodic cell is neutral, with one guest, and the sheet free-standing, with no substrate, metal film or field. Energies are static, with no zero-point or thermal terms, and with collinear spin and no spin–orbit coupling.", "search": "The learned potential PET-MAD-S 1.6 proposed the structures: it dropped the atom on up to ten spots of each face (or of one, where they're alike) and put it at 16 random places in the sheet, all within 3.5 Å of the defect's middle, and relaxed 1 way through, of which 1 had its minima relaxed in DFT. The minima and tops given here were then relaxed in r²SCAN+rVV10, with every atom free and the cell fixed, the tops by a climbing elastic band. The atom was also dropped into the widest channel, and straight over the potential's best landing, in r²SCAN+rVV10 itself. The path is the lowest over all those hops, which may be joined through copies by symmetry. Hops that looked far lower than the highest weren't climbed. No path was tried on which the atom stays behind in place of one of the sheet's, so a lower route may exist.", "lab_check": "The barriers are unchecked, as we found no measured one for a metal's passage through a known opening. Against related measurements, mostly on supported sheets or bulk crystals, r²SCAN+rVV10 missed two of our marks. Taking a top under the free atom's energy plus 0.3 eV as passable, it gave 4 of 5 reported outcomes (3 of them inferred with DFT's help), but not the only one that was blocked, Au at bilayer silica. For K on graphene it gave a binding 46% (0.46 eV) stronger, and a height just over 7% lower, than those on graphite, against marks of 25% and 7%. It met our marks on 6 bond lengths in graphene's holes (1.2% off on average; 4 are EXAFS fits of N-doped carbon powders) and on adatoms' sites and magnetism (5 of 6 right, but not Co's site).", "known_errors": "The search can miss a lower path or minimum. A second one, with other random starts and twice the effort, moved 5 of 58 random cases' barriers by over 0.1 eV: one down by 0.4 eV (53%), and four up by 8 to 14%. Another learned potential led DFT to a barrier over 0.1 eV lower in 2 of 27 (by 4 to 5%), and to such a deeper minimum in 1 of 28 (by 7% of its binding). Cells about twice as large moved 10 barriers by 0.05 eV on average (1.5% of their mean, but 45% of the smallest), and their binding energies by up to 7%, though the cases that depend most on the k-mesh weren't among them. In 4 cases VASP, on the same structures, differed by up to 0.02 eV in the barrier (at most 8%) and up to 0.13 eV in the binding energy (29% of that one).", "definitions": "A minimum counts if the guest has pulled none of the sheet's atoms from its place and lies within 4.3 Å of the defect's axis, or else only where no other was found. A landing is the lowest such one that an atom dropped from that side relaxed into, which can lie within the sheet, or at which the proposed paths stopped at over 0.5 Å from the middle on that side, if the way from there has the same top. A barrier is the path's top over that landing, so it leaves out the energy to get away again afterwards. The binding energy is the free atom's and the empty sheet's, less that of the deepest minimum that counts, which needn't lie on the path. A height is over the sheet's middle plane, as that lies about the atom. The solid metal is fcc Pd.", "empty_sheet": {"cell": "B33N33H6", "unstrained_lattice_constant_A": 2.499, "faces_are_alike": true, "widest_straight_channel_radius_to_the_nuclei_A": 1.73, "buckling_A": 0.03, "cell_moment_muB": {"r²SCAN+rVV10": 0.0, "HSE06+rVV10": 0.0, "rev-vdW-DF2": 0.0, "RPBE": 0.0}, "highest_filled_and_lowest_empty_level_from_the_upper_vacuum_eV": {"r²SCAN+rVV10": [-6.09, -1.19], "HSE06+rVV10": [-6.64, -1.07]}, "about": "This is the lowest form that was found from starts near the plain cut. One whose atoms have hopped to other sites could be lower.", "largest_move_as_the_opening_relaxed_A": 0.18}, "free_atom_moment_muB": {"r²SCAN+rVV10": 0.0, "HSE06+rVV10": 0.0, "rev-vdW-DF2": 0.0, "RPBE": 0.0}, "outcome": "In r²SCAN+rVV10 the opening holds the atom 0.3 eV more tightly than the perfect sheet does, so getting away costs more than passing.", "energies": {"barrier_from_above_eV": {"r²SCAN+rVV10": 0.02, "HSE06+rVV10": 0.03, "rev-vdW-DF2": 0.02, "RPBE": 0.03}, "binding_energy_eV": {"r²SCAN+rVV10": 1.64, "HSE06+rVV10": 1.16, "rev-vdW-DF2": 1.35, "RPBE": 0.64}, "top_over_the_free_atom_eV": {"r²SCAN+rVV10": -1.62, "HSE06+rVV10": -1.13, "rev-vdW-DF2": -1.33, "RPBE": -0.61}, "deepest_minimum_over_the_solid_metal_eV": {"r²SCAN+rVV10": 2.8}, "top_over_the_solid_metal_eV": {"r²SCAN+rVV10": 2.82}, "deepest_minimum_over_an_adatom_on_the_perfect_sheet_eV": {"r²SCAN+rVV10": -0.34, "HSE06+rVV10": -0.17, "rev-vdW-DF2": -0.24, "RPBE": -0.16}, "top_over_an_adatom_on_the_perfect_sheet_eV": {"r²SCAN+rVV10": -0.33, "HSE06+rVV10": -0.14, "rev-vdW-DF2": -0.22, "RPBE": -0.13}}, "agreement": {"barrier_from_above": "The 4 functionals span 0.01 eV, and agree on the sign.", "binding_energy": "The 4 functionals span 1.00 eV (61% of r²SCAN+rVV10's value), and agree on the sign.", "top_over_the_free_atom": "The 4 functionals span 1.01 eV (62% of r²SCAN+rVV10's value), and agree on the sign."}, "landing_from_above": {"height_A": 0.48, "nearest_neighbours_A": {"H": [1.83, 1.89, 1.89, 2.07, 2.07]}, "guest_hirshfeld_moment_muB": 0.0, "guest_bader_charge_e": -0.01, "largest_move_of_a_sheet_atom_A": 0.76, "cell_moment_muB": {"r²SCAN+rVV10": 0.0, "HSE06+rVV10": 0.0, "rev-vdW-DF2": 0.0, "RPBE": 0.0}, "highest_filled_and_lowest_empty_level_from_the_upper_vacuum_eV": {"r²SCAN+rVV10": [-4.68, -1.9], "HSE06+rVV10": [-5.5, -1.65]}}, "top_of_the_path": {"height_A": -0.1, "nearest_neighbours_A": {"H": [1.83, 1.89, 1.89, 2.0, 2.01]}, "guest_hirshfeld_moment_muB": 0.0, "guest_bader_charge_e": -0.01, "largest_move_of_a_sheet_atom_A": 0.76, "cell_moment_muB": {"r²SCAN+rVV10": 0.0, "HSE06+rVV10": 0.0, "rev-vdW-DF2": 0.0, "RPBE": 0.0}, "highest_filled_and_lowest_empty_level_from_the_upper_vacuum_eV": {"r²SCAN+rVV10": [-4.84, -1.9], "HSE06+rVV10": [-5.64, -1.64]}, "energy_of_bending_the_sheet_alone_eV": 0.21}, "path": {"about": "From above to below, in r²SCAN+rVV10. Energies count from the landing from above, and the images' include the smearing's entropy.", "steps": [{"minimum_eV": 0.0, "height_A": 0.48, "nearest_neighbours_A": {"H": [1.83, 1.89, 1.89, 2.07, 2.07]}}, {"hop": "climbed", "top_eV": 0.02, "images_height_A": [0.48, 0.31, -0.1, -0.48, -0.48], "images_eV": [0.0, 0.01, 0.02, 0.01, 0.0], "images_cell_moment_muB": [0, 0, 0, 0, 0]}, {"minimum_eV": 0.0, "height_A": -0.48, "nearest_neighbours_A": {"H": [1.83, 1.89, 1.89, 2.07, 2.07]}}], "crosses_this_far_from_the_axis_A": 0.1}, "structures": {"about": "Cartesian positions in Å, from r²SCAN+rVV10, of the guest and of 24 of the sheet's atoms about its way.", "cell": [[14.996, 0.0, 0.0], [-7.498, 12.987, 0.0], [0.0, 0.0, 14.0]], "empty": ["B -1.25 3.62 0.00", "N 0.00 2.95 0.00", "B 2.51 -2.89 0.01", "N 2.56 -1.48 0.01", "B 2.53 1.46 0.01", "N 3.75 0.73 0.01", "B 1.25 3.62 0.00", "N 2.51 2.89 0.01", "B 3.76 -0.72 0.01", "N -3.75 0.73 -0.01", "B -2.51 -2.89 -0.01", "N -1.25 -3.62 -0.01", "B -3.76 -0.72 -0.01", "N -2.56 -1.48 -0.02", "B -2.53 1.46 -0.01", "N -2.51 2.89 0.00", "B 0.00 -2.92 0.00", "N 1.25 -3.62 0.00", "H 0.00 -1.73 -0.01", "H -1.69 -0.97 -0.02", "H -1.50 0.86 -0.01", "H 0.00 1.95 0.01", "H 1.50 0.86 0.01", "H 1.69 -0.97 0.02"], "landing_from_above": ["Pd -0.25 0.15 0.35", "B -1.24 3.63 -0.28", "N 0.02 3.00 -0.39", "B 2.51 -2.89 0.27", "N 2.57 -1.48 0.34", "B 2.53 1.48 0.25", "N 3.75 0.73 0.23", "B 1.26 3.63 -0.12", "N 2.50 2.89 0.03", "B 3.76 -0.73 0.27", "N -3.75 0.72 -0.29", "B -2.52 -2.90 -0.12", "N -1.25 -3.61 0.03", "B -3.77 -0.74 -0.28", "N -2.58 -1.52 -0.39", "B -2.53 1.46 -0.41", "N -2.50 2.89 -0.29", "B -0.01 -2.93 0.24", "N 1.24 -3.61 0.23", "H -0.04 -1.73 0.50", "H -1.70 -1.03 -0.54", "H -1.50 0.87 -0.77", "H 0.04 1.99 -0.54", "H 1.48 0.90 0.50", "H 1.69 -0.98 0.38"], "top_of_the_path": ["Pd 0.04 0.04 -0.07", "B -1.25 3.63 -0.35", "N 0.02 2.99 -0.44", "B 2.52 -2.90 0.36", "N 2.60 -1.50 0.54", "B 2.53 1.48 0.24", "N 3.75 0.73 0.24", "B 1.25 3.63 -0.18", "N 2.50 2.88 -0.02", "B 3.77 -0.73 0.33", "N -3.75 0.72 -0.26", "B -2.51 -2.90 0.05", "N -1.25 -3.61 0.16", "B -3.77 -0.73 -0.14", "N -2.58 -1.49 -0.04", "B -2.54 1.46 -0.45", "N -2.50 2.89 -0.37", "B 0.00 -2.94 0.34", "N 1.25 -3.62 0.31", "H -0.02 -1.73 0.58", "H -1.70 -0.98 -0.03", "H -1.52 0.84 -0.77", "H 0.03 1.98 -0.57", "H 1.48 0.93 0.61", "H 1.73 -1.00 0.68"]}, "run_times": ["relaxation with r²SCAN+rVV10 in our DFT code (2 atoms): 4 s on 8 vCPUs (AMD EPYC).", "starting structures, relaxed by the learned potential PET-MAD-S 1.6 (72 atoms): 82 s on 4 vCPUs (AMD EPYC).", "r²SCAN+rVV10 relaxations in our DFT code, with searches for lower electronic states, 13 runs (72 to 73 atoms): 33 to 160 s each on 16 vCPUs (AMD EPYC, Intel Xeon).", "a search for resting places and paths, by the learned potential PET-MAD-S 1.6 (73 atoms): 755 s on 8 vCPUs (AMD EPYC).", "r²SCAN+rVV10 climbing elastic band in our DFT code, with a search for lower electronic states at its top, 4 runs (73 atoms): 199 to 725 s each on 16 vCPUs (AMD EPYC).", "single points in our DFT code, with searches for lower electronic states, by r²SCAN+rVV10, rev-vdW-DF2, RPBE, 4 runs (1 to 73 atoms): 76 to 225 s each on 16 vCPUs (AMD EPYC, Intel Xeon).", "HSE06+rVV10 single point in our DFT code, started from r²SCAN+rVV10's, with searches for lower electronic states, 4 runs (1 to 73 atoms): 19 to 26 s each on one H200.", "single points in our DFT code, with searches for lower electronic states, by r²SCAN+rVV10 (72 atoms): 26 s on 16 vCPUs (AMD EPYC).", "r²SCAN+rVV10 relaxation of the solid metal in our DFT code (1 atoms): 19 s on 8 vCPUs (AMD EPYC)."]}